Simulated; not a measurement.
{"formula": "BaAlPaO5", "space_group": "C2/c", "property": "electric field gradients and quadrupole couplings", "method": {"name": "r²SCAN", "program": "dft", "known_error": "In our tests on 74 crystals, 83 quadrupole couplings of various elements lay typically 10% from the measured ones, and within 25% four times in five, though small ones can be far off."}, "notes": ["The gradients are for atoms at rest. Vzz is the tensor's principal value of largest size. A coupling is the size of eQVzz/h, for the isotope's tabulated quadrupole moment Q (Stone, IAEA, INDC(NDS)-0833, 2021). A site's number counts its element's sites in the structure's order. The gradients are calculated with harder PAW data than usual, which can change the gradients at elements other than Pa by about a tenth.", "Spin–orbit coupling is left out, which can move the gradients at and beside Pa. In our tests it moved some heavy elements' by next to nothing, and Bi's in Bi₂Se₃ by over half.", "The remaining notes are on the crystal's structure and ground state.", "Few compounds of Pa have been made, so a missing competing phase is likelier than usual.", "Where empty 5f levels set the gap, that in r²SCAN can be far narrower than a hybrid functional's, and we haven't tested it against measurement.", "With spin–orbit coupling a gap in r²SCAN is usually too narrow, so it needn't be nearer the real one than the gap without."], "caution": "Some of these results are doubtful; see the notes after them.", "structure": {"cell": {"a": 7.257, "b": 9.788, "c": 7.955, "beta": 113.18}, "sites": [["Ba", "4e", 0, 0.3387, 0.25], ["Al", "4e", 0, 0.6868, 0.25], ["Pa", "4a", 0, 0, 0], ["O", "4e", 0, 0.0758, 0.25], ["O", "8f", 0.092, 0.2062, 0.6174], ["O", "8f", 0.1879, 0.427, 0.8966]], "relaxed_in": "r²SCAN", "starting_structure": "a calculated one from the Alexandria database"}, "values": {"sites": {"Ba": {"Vzz_1e21_V_per_m2": 21.0, "asymmetry": 0.61, "isotope": "137Ba", "quadrupole_coupling_size_MHz": 120, "highest_NQR_line_MHz": 63.6}, "Al": {"Vzz_1e21_V_per_m2": -0.71, "asymmetry": 0.85, "isotope": "27Al", "quadrupole_coupling_size_MHz": 2.53, "highest_NQR_line_MHz": 0.685}, "Pa": {"Vzz_1e21_V_per_m2": -32.6, "asymmetry": 0.61, "Vzz_axis": "at 44° to its shortest bond (to O)"}, "O1": {"Vzz_1e21_V_per_m2": -0.42, "asymmetry": 1.0, "isotope": "17O", "quadrupole_coupling_size_MHz": 0.257, "highest_NQR_line_MHz": 0.068}, "O2": {"Vzz_1e21_V_per_m2": 2.07, "asymmetry": 0.47, "isotope": "17O", "quadrupole_coupling_size_MHz": 1.28, "highest_NQR_line_MHz": 0.369}, "O3": {"Vzz_1e21_V_per_m2": 2.08, "asymmetry": 0.28, "isotope": "17O", "quadrupole_coupling_size_MHz": 1.29, "highest_NQR_line_MHz": 0.381}}}, "ground_state": {"method": "r²SCAN", "program": "dft", "energy_above_hull_meV_per_atom": 63, "magnetic_order": "none"}, "notes_on_the_results": {"notes": ["Where the asymmetry is near 1, Vzz's sign and axis say little."]}, "run_times": {"this_property": ["r²SCAN single point with electric field gradients (16 atoms, 180 k-points, 800 eV cutoff): 42 s on 16 vCPUs (Intel Xeon)."]}}